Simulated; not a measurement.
{"formula": "ScAuSb2", "space_group": "Cm", "property": "orbital make-up of the electronic states", "method": {"name": "r²SCAN, with Löwdin's projections of the states", "program": "our DFT code", "known_error": "In our tests on 61 crystals, our DFT code and VASP agreed within 0.05 eV on a centre and 1 point on a share nine times in ten, but another choice of orbitals often changes a share by 10 to 60% of itself, and typically moves a centre by 0.1 eV, or by 0.3 for an early metal's d and 0.7 for a metal's p."}, "notes": ["Our DFT code projects the states on free atoms' orbitals, made orthogonal by Löwdin's method, and our own script averages over energy, so counts and shares are approximate.", "A shell's centre is the mean energy of the middle 80% of its filled states, over all its element's atoms, and its marks are the means around their 10% and 90% points. Its count includes its share of the bonds, so a formally empty shell has one too.", "Energies are from the Fermi level, and states are counted down to −12 eV, or −17 for Sc 3d, Sb 5s and Sb 5p. A shell may have gaps between its marks, so its centre is a mean and needn't be a level. Weight in a distant band can pull a mark far out, and the centre too.", "Densities of states are of both spins, and are converged to about 5%, except beside narrow peaks and in dips. Those at the Fermi level are averaged over about 0.1 eV, so beside a steep edge they take in its tail.", "The rest of the states lies in shells that aren't named, such as most elements' outer s, or in no orbital, as between the atoms. Most metals' empty p shells aren't projected on, so their neighbours' counts and shares take in part of that weight.", "The d shell of Sc is wide enough to take in part of the neighbours' states, so its weight in the filled states and at the Fermi level can be too high.", "These states are calculated without spin–orbit coupling, which would split Au 5d and Sb 5p."], "values": {"filled_shells": {"Sc 3d": {"electrons_per_atom": 1.9, "centre_eV": -2.06, "lower_mark_eV": -6.8, "upper_mark_eV": -0.4}, "Au 5d": {"electrons_per_atom": 9.6, "centre_eV": -4.91, "lower_mark_eV": -5.8, "upper_mark_eV": -3.3}, "Sb 5s": {"electrons_per_atom": 1.7, "centre_eV": -9.32, "lower_mark_eV": -10.9, "upper_mark_eV": -4.0}, "Sb 5p": {"electrons_per_atom": 3.5, "centre_eV": -2.95, "lower_mark_eV": -6.1, "upper_mark_eV": -0.7}}, "states_at_the_fermi_level_per_eV_per_atom": 0.34, "mean_states_per_eV_per_atom_in_ranges_from_the_fermi_level": {"−1.5 to 0 eV": 0.55, "−0.3 to 0 eV": 0.39, "0 to 0.3 eV": 0.36, "0 to 1.5 eV": 0.49}, "shares_at_the_fermi_level_percent": {"Sb 5p": 51, "Sc 3d": 29, "Au 5d": 7, "Sb 5s": 2, "the rest": 11}, "states_at_the_fermi_level_per_eV_per_atom_of_its_element": {"Sc 3d": 0.4, "Au 5d": 0.094, "Sb 5s": 0.014, "Sb 5p": 0.35}}, "structure": {"cell": {"a": 10.929, "b": 3.931, "c": 4.31, "beta": 96.47}, "sites": [["Sc", "2a", 0, 0, 0], ["Au", "2a", 0.1891, 0, 0.5341], ["Sb", "2a", 0.4447, 0, 0.4826], ["Sb", "2a", 0.7234, 0, 0.0349]], "relaxed_in": "r²SCAN", "starting_structure": "a calculated one from the Alexandria database"}, "ground_state": {"method": "r²SCAN", "program": "our DFT code", "energy_above_hull_meV_per_atom": 98, "magnetic_order": "none"}, "notes_on_the_results": {"notes": ["Within 1.5 eV of the Fermi level the density of states, per eV and atom and averaged over about 0.1 eV, is highest (0.69) at −1.10 eV. Within 1.5 eV of the Fermi level it is lowest (0.34) at the Fermi level."]}, "run_times": {"this_property": ["Our DFT code, r²SCAN single point with density of states (4 atoms, 800 k-points, 4,860-point k-mesh for the density of states): 44 s on 16 vCPUs (AMD EPYC)."]}}